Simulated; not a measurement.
{"formula": "K3NaSn3Se8", "space_group": "P4/nbm", "property": "the gap and the moments in a hybrid functional", "method": {"name": "a hybrid functional, starting from the crystal as relaxed in r²SCAN+rVV10", "program": "dft", "settings": {"hybrid": "r2SCAN0"}, "run_in": "r²SCAN0", "as_run": ["The DFT code calculated the crystal as relaxed in r²SCAN+rVV10, with no atom moved, in r²SCAN0, which has 25% exact exchange at every range, with the rest of exchange and correlation from r²SCAN."], "in_general": "Bands and any moments are made self-consistent in the hybrid from the ground state's magnetic order, with atoms held and without spin–orbit coupling. The less a crystal screens, the more exact exchange it needs. In our tests against 125 nonmagnetic solids' measured gaps, HSE06 was mostly nearer where PBE0 gave under 5 eV, which averaged 0.5 too wide. PBE0 was nearer above. Beyond 6.5 eV both fell short. The DFT code gives the levels and the moments, and our own scripts find the band edges among them."}, "notes": ["The DFT code calculated the crystal as relaxed in r²SCAN+rVV10, with no atom moved, in r²SCAN0, which has 25% exact exchange at every range, with the rest of exchange and correlation from r²SCAN."], "structure": {"origin_choice": 2, "cell": {"a": 8.1, "c": 13.712}, "sites": [["K", "2a", 0.25, 0.25, 0], ["K", "4g", 0.25, 0.25, 0.2743], ["Na", "2c", 0.75, 0.25, 0], ["Sn", "2d", 0.75, 0.25, 0.5], ["Sn", "4h", 0.75, 0.25, 0.2445], ["Se", "8m", 0.0671, 0.9329, 0.145], ["Se", "8m", 0.0837, 0.9163, 0.6232]], "relaxed_in": "r²SCAN+rVV10", "starting_structure": "a measured one from the Crystallography Open Database"}, "values": {"band_gap_by_r²SCAN0_in_eV": 3.29}, "notes_on_the_results": {"notes": ["Band gap (r²SCAN0): 3.29 eV, direct, at Γ. r²SCAN+rVV10's own gap is 1.84 eV, and direct."]}, "run_times": {"this_calculation": ["r²SCAN0 single point with band energies (30 atoms, 18 k-points, bands at 5 k-points): 1.7 min on 32 vCPUs (AMD EPYC)."]}}